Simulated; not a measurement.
{"material": "amorphous Hf₀.₅Ti₀.₅O₁.₄₅N₀.₃₆ on Si", "family": "amorphous insulators on silicon, germanium and other cubic channels", "design": {"channel": "Si", "host": "Hf", "guest": "Ti", "share": 0.5, "nitrogen": 0.2}, "what": "one periodic stack of amorphous Hf₀.₅Ti₀.₅O₁.₄₅N₀.₃₆ and Si(001), with two interfaces", "formula": "Hf21Ti21N18O73Si88", "method": "A stack is periodic, with two abrupt interfaces on Si(001), and has no native oxide, interlayer, hydrogen or fixed charge. The insulator has just enough extra anions to take the electrons of the faces' cut bonds. The insulator was melted and quenched between the faces by the learned potential PET-MAD, with every mass set to 25 u, under restraints that keep the channel whole, its back bonds free of anions, the anions apart and the film unpolarised. Then r²SCAN relaxed it for up to about eight steps at one k-point, with the channel's inner planes held, and lined up the two sides by the potentials at their atoms. The insulator's edges are medians over 6 cells of the glass alone, which PET-MAD quenched and r²SCAN relaxed. They are from PBE0 with 1/ε∞ of exact exchange, in one snapshot of PET-MAD's zero-point and 300 K vibrations. The channel's edges are HSE06's at r²SCAN's lattice, with the valence edge raised as spin–orbit coupling raises r²SCAN's. The code is our DFT code, but for the channel's lattice and spin–orbit shift and the glass's ε∞, which are VASP's.", "check_against_measurements": {"summary": "This method failed its check, against internal photoemission from one group on 12 channels and photoemission from seven groups on silicon. Between channels, a change in the insulator's conduction edge over the channel's valence edge was 0.68 eV off (root mean square), where 0.5 was allowed and predicting no change gives 0.70. A change of insulator was 0.69 eV off for electrons, against 0.64, and 0.87 for holes, against 0.92. Without silica, both were about twice as far off as predicting no change. Against internal photoemission, the conduction edges of insulators other than silica lay 0.5 eV too low on silicon, on average, and 0.5 eV too high on germanium. Barriers for holes were 0.7 eV too high on average, and Al₂O₃'s and HfO₂'s on silicon 0.9 to 2.3 eV too high. Nine of the alloy channels weren't compared, SiGe among them. The channel's gap, which the barrier for electrons subtracts, is unchecked, as are the density, the permittivity and the bonds.", "properties": {}}, "caveats": ["The potential feels no long-range field, and it sets where the ions near the interface end up, and so the interface's dipole. Melting eight pairs again in r²SCAN moved their mean barriers by up to 0.7 eV, and the standard errors leave that out.", "A stack has a gap if r²SCAN gives it over 0.3 eV at its one k-point. The others are averaged in, and the mean is unsound if they are the majority.", "By our own rule, a cell is partly crystallised if its cations' strongest Bragg peak is over half a perfect crystal's. Glassy ones have 0.15 to 0.4 of it, and some lie between.", "The hybrid's gaps of these glasses can miss those of real films by about 2 eV either way. Silica's is 9.9 eV against a measured 8.9 (Afanas'ev and Stesmans, 2000)."], "against_photoemission": "This very pair wasn't compared. In the check's Al₂Hf₂O₇ on Si, the insulator's conduction edge over the channel's valence edge is 0.76 eV below one group's measured value, and the barrier for holes is 1.77 eV above one group's measured value. In the check's HfO₂ on Si, the insulator's conduction edge over the channel's valence edge is 0.65 eV below the median of 3 series of measurements (whose values span 0.1 eV), and the barrier for holes is 1.12 eV above the median of 6 series of measurements (whose values span 0.6 eV). In the check's Hf₀.₇Si₀.₃O₂ on Si, the insulator's conduction edge over the channel's valence edge is 0.37 eV below the median of 2 series of measurements (whose values span 0.5 eV), and the barrier for holes is 1.20 eV above the median of 2 series of measurements (whose values span 0.6 eV). In the check's Hf₀.₉Si₀.₁O₂ on Si, the insulator's conduction edge over the channel's valence edge is 0.25 eV below one group's measured value, and the barrier for holes is 0.63 eV above one group's measured value. In the check's TiO₂ on Si, the barrier for holes is 1.13 eV above one group's measured value. Nitrogen moves the valence edge, and this design may miss by another amount.", "this_stack": {"electron_barrier_ev": null, "hole_barrier_ev": null, "r2scan_gap_at_one_k_point_ev": 0.149}, "mean_of_all_stacks": {"electron_barrier_ev": null, "hole_barrier_ev": null, "percent_with_a_gap": 40.0}, "partly_crystallised": false, "strongest_bragg_peak_of_the_cations": 0.223, "mean_atom_of_the_channel_faces": {"bonds_to_insulator_anions": 2.0, "bonds_to_insulator_cations": 0.062, "bonds_along_the_face": 0.0, "share_with_under_four_bonds": 0.0}, "largest_force_left_ev_angstrom": 0.029, "quench_ps": 14.7, "structure_from_learned_potential": {"lattice_angstrom": [[10.88, 0.0, 0.0], [0.0, 10.88, 0.0], [0.0, 0.0, 29.473]], "sites_fractional": [["Si", 0.9853, 0.9684, 0.4591], ["Si", 0.257, 0.2712, 0.458], ["Si", 0.9484, 0.4475, 0.4732], ["Si", 0.2421, 0.7248, 0.4643], ["Si", 0.5342, 0.0453, 0.4698], ["Si", 0.7418, 0.2485, 0.4556], ["Si", 0.462, 0.4674, 0.4696], ["Si", 0.7678, 0.7625, 0.455], ["Si", 0.1092, 0.3781, 0.417], ["Si", 0.3804, 0.128, 0.4186], ["Si", 0.1259, 0.858, 0.415], ["Si", 0.3827, 0.6211, 0.4184], ["Si", 0.6085, 0.3744, 0.4157], ["Si", 0.8782, 0.1212, 0.4152], ["Si", 0.6203, 0.8852, 0.4189], ["Si", 0.8763, 0.6089, 0.4179], ["Si", 0.9995, 0.2483, 0.369], ["Si", 0.2513, 0.998, 0.3722], ["Si", 0.9957, 0.7399, 0.3692], ["Si", 0.2459, 0.5022, 0.3718], ["Si", 0.4961, 0.2471, 0.368], ["Si", 0.749, 0.9986, 0.3695], ["Si", 0.5011, 0.7526, 0.3714], ["Si", 0.7431, 0.497, 0.3705], ["Si", 0.125, 0.125, 0.323], ["Si", 0.375, 0.375, 0.323], ["Si", 0.125, 0.625, 0.323], ["Si", 0.375, 0.875, 0.323], ["Si", 0.625, 0.125, 0.323], ["Si", 0.875, 0.375, 0.323], ["Si", 0.625, 0.625, 0.323], ["Si", 0.875, 0.875, 0.323], ["Si", 0.0, 0.0, 0.2769], ["Si", 0.25, 0.25, 0.2769], ["Si", 0.0, 0.5, 0.2769], ["Si", 0.25, 0.75, 0.2769], ["Si", 0.5, 0.0, 0.2769], ["Si", 0.75, 0.25, 0.2769], ["Si", 0.5, 0.5, 0.2769], ["Si", 0.75, 0.75, 0.2769], ["Si", 0.125, 0.375, 0.2307], ["Si", 0.375, 0.125, 0.2307], ["Si", 0.125, 0.875, 0.2307], ["Si", 0.375, 0.625, 0.2307], ["Si", 0.625, 0.375, 0.2307], ["Si", 0.875, 0.125, 0.2307], ["Si", 0.625, 0.875, 0.2307], ["Si", 0.875, 0.625, 0.2307], ["Si", 0.0, 0.25, 0.1846], ["Si", 0.25, 0.0, 0.1846], ["Si", 0.0, 0.75, 0.1846], ["Si", 0.25, 0.5, 0.1846], ["Si", 0.5, 0.25, 0.1846], ["Si", 0.75, 0.0, 0.1846], ["Si", 0.5, 0.75, 0.1846], ["Si", 0.75, 0.5, 0.1846], ["Si", 0.125, 0.125, 0.1384], ["Si", 0.375, 0.375, 0.1384], ["Si", 0.125, 0.625, 0.1384], ["Si", 0.375, 0.875, 0.1384], ["Si", 0.625, 0.125, 0.1384], ["Si", 0.875, 0.375, 0.1384], ["Si", 0.625, 0.625, 0.1384], ["Si", 0.875, 0.875, 0.1384], ["Si", 0.0, 0.0071, 0.0874], ["Si", 0.2501, 0.2476, 0.0923], ["Si", 0.0029, 0.5008, 0.0941], ["Si", 0.244, 0.7565, 0.0913], ["Si", 0.5005, 0.9996, 0.0895], ["Si", 0.744, 0.2529, 0.0909], ["Si", 0.5015, 0.5049, 0.091], ["Si", 0.7465, 0.7509, 0.0952], ["Si", 0.1231, 0.3733, 0.0485], ["Si", 0.375, 0.1317, 0.0431], ["Si", 0.1307, 0.8816, 0.0388], ["Si", 0.3714, 0.6322, 0.0477], ["Si", 0.6269, 0.3833, 0.0422], ["Si", 0.8632, 0.1337, 0.0413], ["Si", 0.6202, 0.8575, 0.0455], ["Si", 0.8803, 0.635, 0.0527], ["Si", 0.9757, 0.2892, 0.9997], ["Si", 0.2885, 0.9812, 0.9924], ["Si", 0.9709, 0.7747, 0.0008], ["Si", 0.2639, 0.4851, 0.0055], ["Si", 0.4706, 0.2882, 0.9972], ["Si", 0.755, 0.9704, 0.0003], ["Si", 0.4759, 0.7567, 0.9932], ["Si", 0.7862, 0.4969, 0.004], ["O", 0.0355, 0.7965, 0.7816], ["Ti", 0.6213, 0.3834, 0.6291], ["O", 0.7431, 0.6673, 0.6654], ["O", 0.6694, 0.9919, 0.9551], ["O", 0.2812, 0.5252, 0.5771], ["O", 0.0348, 0.2115, 0.9575], ["O", 0.2998, 0.6755, 0.874], ["O", 0.4269, 0.9256, 0.8771], ["O", 0.4539, 0.6078, 0.8009], ["O", 0.701, 0.9602, 0.5434], ["O", 0.1139, 0.0444, 0.757], ["N", 0.8328, 0.3432, 0.4887], ["Ti", 0.0922, 0.4852, 0.8325], ["N", 0.4653, 0.3276, 0.6478], ["Ti", 0.1116, 0.2972, 0.6394], ["O", 0.7822, 0.2763, 0.8964], ["O", 0.9432, 0.4976, 0.7985], ["Ti", 0.5503, 0.9424, 0.6735], ["O", 0.88, 0.0127, 0.7898], ["Ti", 0.9762, 0.6289, 0.7524], ["Hf", 0.2531, 0.9883, 0.6378], ["O", 0.5275, 0.7668, 0.5607], ["O", 0.1433, 0.1698, 0.8636], ["Ti", 0.8673, 0.3527, 0.6912], ["N", 0.8494, 0.2216, 0.7317], ["O", 0.9028, 0.981, 0.6974], ["N", 0.3319, 0.3854, 0.489], ["Hf", 0.7514, 0.0572, 0.7305], ["Ti", 0.6307, 0.5953, 0.9127], ["Ti", 0.6121, 0.2872, 0.8987], ["O", 0.1451, 0.139, 0.6457], ["Ti", 0.55, 0.9259, 0.5681], ["Ti", 0.1084, 0.1545, 0.5478], ["O", 0.8921, 0.5095, 0.7164], ["O", 0.5499, 0.5935, 0.7237], ["Hf", 0.3584, 0.5271, 0.9202], ["O", 0.9476, 0.172, 0.5558], ["O", 0.6516, 0.9007, 0.6254], ["O", 0.9951, 0.6984, 0.9549], ["O", 0.806, 0.7388, 0.5844], ["O", 0.7521, 0.5857, 0.9591], ["Ti", 0.2005, 0.4689, 0.5286], ["O", 0.7917, 0.5117, 0.5738], ["N", 0.1713, 0.5868, 0.7879], ["O", 0.5399, 0.5225, 0.5118], ["O", 0.2379, 0.4294, 0.8752], ["N", 0.7952, 0.563, 0.8734], ["Hf", 0.9821, 0.2106, 0.8946], ["O", 0.8701, 0.8711, 0.4721], ["N", 0.1564, 0.3358, 0.793], ["Hf", 0.387, 0.6763, 0.7383], ["N", 0.3134, 0.8064, 0.7919], ["O", 0.9871, 0.401, 0.8812], ["Ti", 0.9382, 0.6135, 0.5685], ["Hf", 0.6391, 0.6226, 0.5548], ["O", 0.6987, 0.2855, 0.5879], ["O", 0.1277, 0.8991, 0.8556], ["Ti", 0.0265, 0.9055, 0.7278], ["O", 0.2151, 0.5621, 0.9606], ["O", 0.2245, 0.4057, 0.6642], ["O", 0.1921, 0.602, 0.4906], ["Ti", 0.7567, 0.6753, 0.8259], ["O", 0.3527, 0.4727, 0.7366], ["Hf", 0.8571, 0.3328, 0.5608], ["O", 0.203, 0.0222, 0.5707], ["Hf", 0.2611, 0.0232, 0.8718], ["N", 0.1777, 0.882, 0.6954], ["O", 0.849, 0.8004, 0.8474], ["O", 0.9274, 0.9288, 0.6097], ["O", 0.2644, 0.8218, 0.507], ["O", 0.5461, 0.5321, 0.6095], ["O", 0.3388, 0.0724, 0.8004], ["Hf", 0.865, 0.8914, 0.5498], ["O", 0.0163, 0.757, 0.5414], ["O", 0.9417, 0.3332, 0.6316], ["O", 0.3171, 0.6473, 0.6716], ["Hf", 0.8078, 0.4062, 0.834], ["Ti", 0.7247, 0.5748, 0.7121], ["Hf", 0.0188, 0.2053, 0.7646], ["Ti", 0.1519, 0.863, 0.5484], ["O", 0.1085, 0.5784, 0.7107], ["N", 0.4954, 0.6637, 0.9449], ["O", 0.1668, 0.1925, 0.4923], ["O", 0.1564, 0.3037, 0.5763], ["O", 0.4748, 0.0037, 0.5177], ["N", 0.5486, 0.4466, 0.9017], ["Ti", 0.267, 0.2947, 0.8422], ["Ti", 0.1664, 0.7269, 0.8243], ["O", 0.9097, 0.2433, 0.8224], ["O", 0.0639, 0.3173, 0.7115], ["O", 0.6903, 0.8864, 0.7076], ["N", 0.9016, 0.0413, 0.8789], ["O", 0.7319, 0.6991, 0.5024], ["O", 0.0326, 0.9815, 0.5136], ["Hf", 0.9364, 0.553, 0.9219], ["O", 0.1996, 0.8165, 0.6074], ["O", 0.507, 0.2616, 0.7502], ["O", 0.8113, 0.6878, 0.7632], ["O", 0.3515, 0.0784, 0.6955], ["Hf", 0.5059, 0.0242, 0.9308], ["N", 0.0063, 0.4777, 0.5284], ["Ti", 0.1875, 0.4397, 0.7359], ["O", 0.6411, 0.06, 0.7885], ["Hf", 0.2962, 0.9595, 0.7469], ["O", 0.6512, 0.2891, 0.8286], ["O", 0.6926, 0.503, 0.7917], ["O", 0.3837, 0.176, 0.8744], ["Hf", 0.4346, 0.7565, 0.8443], ["O", 0.8707, 0.8813, 0.9873], ["O", 0.2636, 0.0361, 0.9399], ["Hf", 0.3698, 0.4949, 0.6344], ["Ti", 0.9573, 0.9225, 0.8388], ["O", 0.6424, 0.1501, 0.479], ["O", 0.9701, 0.7564, 0.6951], ["O", 0.4372, 0.8517, 0.7158], ["Hf", 0.1348, 0.7074, 0.6604], ["O", 0.6139, 0.7137, 0.8586], ["N", 0.6069, 0.1021, 0.6862], ["O", 0.4318, 0.9669, 0.6205], ["O", 0.5318, 0.2106, 0.952], ["Hf", 0.5199, 0.4459, 0.7737], ["Ti", 0.4737, 0.205, 0.6921], ["Hf", 0.4968, 0.1657, 0.8142], ["O", 0.6046, 0.1056, 0.8746], ["N", 0.704, 0.4098, 0.6842], ["Hf", 0.7691, 0.1161, 0.8373], ["O", 0.4177, 0.345, 0.8192], ["N", 0.3715, 0.3963, 0.9765], ["Hf", 0.8136, 0.8362, 0.6535], ["N", 0.4191, 0.8988, 0.9779], ["O", 0.0613, 0.6279, 0.8668], ["O", 0.0297, 0.6086, 0.6175], ["N", 0.9034, 0.4173, 0.9771]]}, "structure_after_r2scan": {"lattice_angstrom": [[10.88, 0.0, 0.0], [0.0, 10.88, 0.0], [0.0, 0.0, 29.473]], "sites_fractional": [["Si", 0.9901, 0.9685, 0.4578], ["Si", 0.2644, 0.2724, 0.4573], ["Si", 0.9538, 0.4445, 0.4722], ["Si", 0.2443, 0.7237, 0.463], ["Si", 0.5378, 0.0442, 0.4683], ["Si", 0.7452, 0.2456, 0.4547], ["Si", 0.4702, 0.4693, 0.4677], ["Si", 0.7712, 0.7635, 0.4547], ["Si", 0.1139, 0.3771, 0.417], ["Si", 0.3839, 0.1273, 0.4182], ["Si", 0.1283, 0.8566, 0.4143], ["Si", 0.3868, 0.6223, 0.418], ["Si", 0.612, 0.3723, 0.4151], ["Si", 0.8825, 0.1211, 0.4147], ["Si", 0.6223, 0.8839, 0.4188], ["Si", 0.8767, 0.6068, 0.4186], ["Si", 0.0013, 0.2495, 0.3685], ["Si", 0.2527, 0.9982, 0.3718], ["Si", 0.9952, 0.7392, 0.3692], ["Si", 0.2476, 0.5037, 0.3714], ["Si", 0.4974, 0.2474, 0.3675], ["Si", 0.751, 0.9987, 0.3694], ["Si", 0.5027, 0.7535, 0.3707], ["Si", 0.7437, 0.4971, 0.3701], ["Si", 0.125, 0.125, 0.323], ["Si", 0.375, 0.375, 0.323], ["Si", 0.125, 0.625, 0.323], ["Si", 0.375, 0.875, 0.323], ["Si", 0.625, 0.125, 0.323], ["Si", 0.875, 0.375, 0.323], ["Si", 0.625, 0.625, 0.323], ["Si", 0.875, 0.875, 0.323], ["Si", 0.0, 0.0, 0.2769], ["Si", 0.25, 0.25, 0.2769], ["Si", 0.0, 0.5, 0.2769], ["Si", 0.25, 0.75, 0.2769], ["Si", 0.5, 0.0, 0.2769], ["Si", 0.75, 0.25, 0.2769], ["Si", 0.5, 0.5, 0.2769], ["Si", 0.75, 0.75, 0.2769], ["Si", 0.125, 0.375, 0.2307], ["Si", 0.375, 0.125, 0.2307], ["Si", 0.125, 0.875, 0.2307], ["Si", 0.375, 0.625, 0.2307], ["Si", 0.625, 0.375, 0.2307], ["Si", 0.875, 0.125, 0.2307], ["Si", 0.625, 0.875, 0.2307], ["Si", 0.875, 0.625, 0.2307], ["Si", 0.0, 0.25, 0.1846], ["Si", 0.25, 0.0, 0.1846], ["Si", 0.0, 0.75, 0.1846], ["Si", 0.25, 0.5, 0.1846], ["Si", 0.5, 0.25, 0.1846], ["Si", 0.75, 0.0, 0.1846], ["Si", 0.5, 0.75, 0.1846], ["Si", 0.75, 0.5, 0.1846], ["Si", 0.125, 0.125, 0.1384], ["Si", 0.375, 0.375, 0.1384], ["Si", 0.125, 0.625, 0.1384], ["Si", 0.375, 0.875, 0.1384], ["Si", 0.625, 0.125, 0.1384], ["Si", 0.875, 0.375, 0.1384], ["Si", 0.625, 0.625, 0.1384], ["Si", 0.875, 0.875, 0.1384], ["Si", 0.0002, 0.0057, 0.0876], ["Si", 0.2509, 0.247, 0.0923], ["Si", 0.0033, 0.5004, 0.0941], ["Si", 0.2453, 0.7552, 0.0914], ["Si", 0.5006, 0.9987, 0.0897], ["Si", 0.7454, 0.2515, 0.0909], ["Si", 0.5019, 0.5044, 0.091], ["Si", 0.7475, 0.7502, 0.095], ["Si", 0.1232, 0.3715, 0.0484], ["Si", 0.3753, 0.1299, 0.0423], ["Si", 0.1308, 0.8796, 0.039], ["Si", 0.3715, 0.6307, 0.0471], ["Si", 0.6281, 0.3819, 0.0423], ["Si", 0.8637, 0.1314, 0.0411], ["Si", 0.6204, 0.857, 0.0455], ["Si", 0.8805, 0.6336, 0.0522], ["Si", 0.9775, 0.2854, 0.0001], ["Si", 0.2892, 0.9787, 0.9925], ["Si", 0.9712, 0.7729, 0.0005], ["Si", 0.2639, 0.4829, 0.0058], ["Si", 0.4728, 0.2873, 0.9975], ["Si", 0.7563, 0.9683, 0.0006], ["Si", 0.478, 0.7556, 0.9931], ["Si", 0.7878, 0.4942, 0.004], ["O", 0.0401, 0.7912, 0.7797], ["Ti", 0.6277, 0.3791, 0.627], ["O", 0.7451, 0.6659, 0.667], ["O", 0.6718, 0.9908, 0.9545], ["O", 0.2911, 0.5231, 0.5761], ["O", 0.0376, 0.2092, 0.9573], ["O", 0.3034, 0.6733, 0.8733], ["O", 0.4295, 0.9238, 0.8772], ["O", 0.4573, 0.6048, 0.8005], ["O", 0.7033, 0.9604, 0.5442], ["O", 0.1179, 0.0399, 0.7561], ["N", 0.8374, 0.3403, 0.4877], ["Ti", 0.0971, 0.4833, 0.8327], ["N", 0.4726, 0.324, 0.6468], ["Ti", 0.1196, 0.2951, 0.6388], ["O", 0.7866, 0.275, 0.8965], ["O", 0.9478, 0.4952, 0.7981], ["Ti", 0.5556, 0.9389, 0.6731], ["O", 0.8841, 0.0136, 0.7898], ["Ti", 0.9824, 0.6234, 0.752], ["Hf", 0.258, 0.9838, 0.6359], ["O", 0.5326, 0.7642, 0.5591], ["O", 0.1446, 0.1667, 0.8631], ["Ti", 0.8737, 0.3495, 0.6895], ["N", 0.8557, 0.2189, 0.7306], ["O", 0.9069, 0.9765, 0.6965], ["N", 0.3409, 0.3864, 0.488], ["Hf", 0.7558, 0.0549, 0.7299], ["Ti", 0.6339, 0.5956, 0.9119], ["Ti", 0.6177, 0.2873, 0.8994], ["O", 0.1536, 0.1364, 0.6441], ["Ti", 0.5518, 0.9238, 0.5668], ["Ti", 0.1183, 0.1553, 0.5478], ["O", 0.8977, 0.5047, 0.7156], ["O", 0.5538, 0.5861, 0.7233], ["Hf", 0.3599, 0.5261, 0.921], ["O", 0.9582, 0.1725, 0.5551], ["O", 0.6533, 0.8931, 0.6252], ["O", 0.9964, 0.6988, 0.9538], ["O", 0.8106, 0.7299, 0.5868], ["O", 0.7546, 0.5813, 0.9581], ["Ti", 0.2081, 0.4669, 0.5272], ["O", 0.7974, 0.5064, 0.5723], ["N", 0.1687, 0.5841, 0.7873], ["O", 0.5532, 0.5259, 0.509], ["O", 0.2419, 0.428, 0.8746], ["N", 0.8002, 0.5627, 0.8728], ["Hf", 0.9854, 0.2109, 0.895], ["O", 0.872, 0.8751, 0.4699], ["N", 0.159, 0.3328, 0.7933], ["Hf", 0.3922, 0.6728, 0.7377], ["N", 0.3177, 0.8022, 0.7911], ["O", 0.9895, 0.4, 0.8809], ["Ti", 0.946, 0.6065, 0.5675], ["Hf", 0.6457, 0.6211, 0.5547], ["O", 0.7049, 0.2788, 0.5869], ["O", 0.1306, 0.8966, 0.8534], ["Ti", 0.0318, 0.8993, 0.7259], ["O", 0.2142, 0.5567, 0.9597], ["O", 0.2334, 0.4019, 0.664], ["O", 0.1952, 0.6011, 0.4901], ["Ti", 0.7615, 0.6737, 0.8254], ["O", 0.3553, 0.4688, 0.7372], ["Hf", 0.8616, 0.3281, 0.5591], ["O", 0.2087, 0.0187, 0.5693], ["Hf", 0.263, 0.02, 0.8725], ["N", 0.1831, 0.878, 0.694], ["O", 0.8525, 0.8001, 0.8462], ["O", 0.9257, 0.9234, 0.6062], ["O", 0.2661, 0.8202, 0.5062], ["O", 0.5529, 0.5285, 0.6082], ["O", 0.3454, 0.0676, 0.799], ["Hf", 0.8605, 0.8763, 0.5467], ["O", 0.0192, 0.75, 0.5397], ["O", 0.9501, 0.3308, 0.6308], ["O", 0.3223, 0.6439, 0.6708], ["Hf", 0.8114, 0.4051, 0.8336], ["Ti", 0.7291, 0.57, 0.7122], ["Hf", 0.0228, 0.2007, 0.7644], ["Ti", 0.1513, 0.8615, 0.5464], ["O", 0.1144, 0.5742, 0.7096], ["N", 0.4984, 0.6638, 0.944], ["O", 0.1758, 0.1938, 0.4926], ["O", 0.167, 0.3039, 0.5765], ["O", 0.4782, 0.0004, 0.5161], ["N", 0.5527, 0.4455, 0.9006], ["Ti", 0.269, 0.2918, 0.8423], ["Ti", 0.1688, 0.725, 0.824], ["O", 0.9114, 0.2423, 0.822], ["O", 0.0721, 0.3111, 0.7113], ["O", 0.6941, 0.8856, 0.7074], ["N", 0.9041, 0.0406, 0.8788], ["O", 0.7486, 0.7145, 0.5064], ["O", 0.0355, 0.9781, 0.5124], ["Hf", 0.9396, 0.5503, 0.9229], ["O", 0.1984, 0.815, 0.6062], ["O", 0.5139, 0.26, 0.7497], ["O", 0.8175, 0.683, 0.7625], ["O", 0.3585, 0.0757, 0.695], ["Hf", 0.5083, 0.0246, 0.9317], ["N", 0.0134, 0.4726, 0.5274], ["Ti", 0.1914, 0.4354, 0.7348], ["O", 0.6462, 0.0602, 0.7881], ["Hf", 0.3, 0.957, 0.7458], ["O", 0.6544, 0.2882, 0.8289], ["O", 0.6969, 0.5004, 0.7912], ["O", 0.3829, 0.1719, 0.8738], ["Hf", 0.437, 0.7551, 0.844], ["O", 0.871, 0.8792, 0.9864], ["O", 0.2614, 0.0313, 0.9396], ["Hf", 0.3767, 0.4932, 0.6332], ["Ti", 0.9602, 0.9234, 0.8388], ["O", 0.6457, 0.1485, 0.4786], ["O", 0.9756, 0.7519, 0.6927], ["O", 0.442, 0.8476, 0.7153], ["Hf", 0.1406, 0.704, 0.659], ["O", 0.6172, 0.7121, 0.8572], ["N", 0.6134, 0.1005, 0.6847], ["O", 0.436, 0.9641, 0.6196], ["O", 0.533, 0.2114, 0.9514], ["Hf", 0.5227, 0.4435, 0.7743], ["Ti", 0.4799, 0.2024, 0.6918], ["Hf", 0.4993, 0.1627, 0.814], ["O", 0.6057, 0.1068, 0.8745], ["N", 0.7115, 0.4058, 0.6821], ["Hf", 0.7716, 0.1153, 0.8373], ["O", 0.4199, 0.3397, 0.8188], ["N", 0.3744, 0.3961, 0.9771], ["Hf", 0.8184, 0.8336, 0.652], ["N", 0.4206, 0.898, 0.9776], ["O", 0.0676, 0.6268, 0.8666], ["O", 0.0396, 0.6009, 0.616], ["N", 0.9048, 0.4138, 0.9772]]}, "definitions": "The barrier for holes is the channel's valence edge less the insulator's, and that for electrons is the insulator's conduction edge less the channel's. By our own rule, the glass's valence edge passes over one filled level for every 20 anions, which in oxides usually puts it 0.2 to 0.7 eV under the highest, and with nitrogen can put it further. Its conduction edge passes over up to as many empty levels that are spread over fewer than ten atoms.", "notes_on_the_results": {"why_null": "Most of this design's stacks have no gap, so charge can cross their interfaces and pin the line-up. The mean barriers are left null, as are those of each stack with no gap."}, "run_times": ["r²SCAN and HSE06 on the channel's crystal in our DFT code (8 atoms): 26 s on 16 vCPUs (Intel Xeon).", "melt, quench and vibrations of the glass with PET-MAD, 6 runs (107 atoms): 1,925 to 3,617 s each on 4 vCPUs (AMD EPYC).", "r²SCAN relaxation of the glass in our DFT code, 6 runs (107 atoms): 217 to 420 s each on 16 vCPUs (AMD EPYC).", "levels of the glass in our DFT code, once with HSE06 and twice with dielectric-dependent PBE0, 6 runs (107 atoms): 442 to 1,060 s each on 16 vCPUs (AMD EPYC, Intel Xeon).", "melt and quench of the insulator on the channel with PET-MAD, 10 runs (221 atoms): 563 to 1,511 s each on 16 vCPUs (AMD EPYC, Intel Xeon).", "r²SCAN relaxation of the stack in our DFT code, 10 runs (221 atoms): 122 to 383 s each on 16 vCPUs (AMD EPYC, Intel Xeon)."]}